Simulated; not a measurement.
{"formula": "Sr2CaAu4Al3", "space_group": "P-4m2", "property": "relaxed structure and formation energy", "method": {"name": "r²SCAN", "program": "our DFT code", "known_error": "On alloys and other crystals with few anions or none in our tests, it missed measured formation enthalpies by 0.05 eV per atom and volumes by 1.5% on average. Its competing phases and elements may have used any of our builds. Put on one zero, their energies agreed within 0.13 meV per atom in nine of ten, but about one magnetic run in fifty ended in another state."}, "notes": ["A learned potential took the relaxation's first steps, and DFT finished it. No distortion of lower symmetry was looked for, except any that an order of spins or orbitals brings, so the crystal may be unstable against one.", "The values with spin–orbit coupling rest on a further run, with no atom moved. All the others leave it out. In our tests on six compounds, our DFT code and VASP differed by 0.01 eV per atom on average in the coupling's effect on the formation energy.", "The hull is built from a list of measured and predicted phases of these elements, in the same method. Most of those were relaxed by a learned potential and then loosely by DFT, which in a few left the potential's cell as it was.", "In our tests the cohesive energies of 22 transition metals missed by 0.4 eV per atom on average, and a compound carries its elements' errors in proportion.", "The states at the Fermi level are averaged over about 0.1 eV.", "A label such as Au1 counts that element's sites, in the structure's order.", "The formation energy is relative to fcc Sr (ferromagnetic in r²SCAN, unlike the real metal; the moments lower that metal by about 8 meV per Sr atom), fcc Ca, fcc Au and fcc Al.", "Our list of phases has no other structure of this formula, so none was compared."], "values": {"formation_energy_eV_per_atom": -0.67, "energy_above_hull_meV_per_atom": 71, "cohesive_energy_eV_per_atom": 3.68, "band_gap_eV": 0.0, "states_at_fermi_level_per_eV_per_atom": 0.51, "unenhanced_sommerfeld_coefficient_mJ_per_K2_per_mol_of_atoms": 1.21, "density_g_per_cm3": 7.75, "volume_Å3_per_atom": 23.23, "magnetic_order": "none", "formation_energy_with_spin_orbit_eV_per_atom": -0.691, "band_gap_with_spin_orbit_eV": 0.0, "states_at_fermi_level_with_spin_orbit_per_eV_per_atom": 0.52, "dimensions_of_bonding": 3, "is_polar": false, "nearest_neighbours_Å": {"Au–Al": 2.54, "Ca–Au": 2.86, "Sr–Au": 3.41}, "neighbours": {"Sr": "8 Au (4 at 3.41 and 4 at 3.50 Å), 7 Al (4 at 3.51, 1 at 3.72 and 2 at 3.74 Å) and 2 Ca at 3.74 Å", "Ca": "4 Au at 2.86 Å, 4 Al at 3.27 Å and 4 Sr at 3.74 Å [distorted cuboctahedron]", "Au1 and Au2": "4 Al at 2.61 Å, 4 Au at 3.27 Å and 4 Sr at 3.41 Å", "Au3": "3 Al (1 at 2.54 and 2 at 2.86 Å), 2 Ca at 2.86 Å and 4 Sr at 3.50 Å", "Al1": "4 Au at 2.86 Å, 4 Ca at 3.27 Å and 4 Sr at 3.74 Å [distorted cuboctahedron]", "Al2": "5 Au (1 at 2.54 and 4 at 2.61 Å) and 4 Sr at 3.51 Å"}, "lowest_mixture_of_other_formulas": [{"formula": "SrAu2Al2", "space_group": "I4/mmm", "share_of_atoms": 0.5, "formation_energy_eV_per_atom": -0.701, "structure_is_from": "OQMD"}, {"formula": "CaAuAl", "space_group": "Pnma", "share_of_atoms": 0.3, "formation_energy_eV_per_atom": -0.752, "structure_is_from": "the Materials Project"}, {"formula": "SrAu", "space_group": "P2_1/m", "share_of_atoms": 0.2, "formation_energy_eV_per_atom": -0.822, "structure_is_from": "the Materials Project"}], "energy_above_that_mixture_meV_per_atom": 71}, "structure": {"cell": {"a": 4.617, "c": 10.898}, "sites": [["Sr", "2g", 0, 0.5, 0.2703], ["Ca", "1a", 0, 0, 0], ["Au", "1c", 0.5, 0.5, 0.5], ["Au", "1d", 0, 0, 0.5], ["Au", "2g", 0, 0.5, 0.8452], ["Al", "1b", 0.5, 0.5, 0], ["Al", "2g", 0, 0.5, 0.6119]], "relaxed_in": "r²SCAN", "before_relaxation": {"source": "a calculated one from the Alexandria database", "space_group": "P-4m2", "cell": {"a": 4.643, "c": 11.043}, "sites": [["Sr", "2g", 0, 0.5, 0.2711], ["Ca", "1a", 0, 0, 0], ["Au", "1c", 0.5, 0.5, 0.5], ["Au", "1d", 0, 0, 0.5], ["Au", "2g", 0, 0.5, 0.8438], ["Al", "1b", 0.5, 0.5, 0], ["Al", "2g", 0, 0.5, 0.612]]}}, "notes_on_the_results": {"notes": ["No lower state came from starting with parallel spins."]}, "run_times": {"relaxation_and_ground_state": ["The learned potential PET-MAD, first guess at the structure, which DFT may not use (10 atoms): 9 s on 4 vCPUs (AMD EPYC).", "Our DFT code, r²SCAN single point, 5 runs (10 atoms): from 9 s (128 k-points, light settings) to 18 s (384 k-points) on 4 vCPUs (AMD EPYC), summing to 68 s.", "Our DFT code, r²SCAN relaxation (10 atoms, 192 k-points, 6 steps): 32 s on 16 vCPUs (Intel Xeon).", "Our DFT code, r²SCAN single point with band energies (10 atoms, 196 k-points, bands at 111 k-points): 11 s on 16 vCPUs (AMD EPYC).", "Our DFT code, r²SCAN single point with density of states (10 atoms, 147 k-points, 1,176-point k-mesh for the density of states): 11 s on 16 vCPUs (AMD EPYC).", "Our DFT code, r²SCAN+SOC single point with density of states (10 atoms, 147 k-points, 1,176-point k-mesh for the density of states): 83 s on 16 vCPUs (Intel Xeon).", "Together these used 42 vCPU-minutes."]}}